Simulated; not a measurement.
{"formula": "KCl", "space_group": "Pm-3m", "property": "Bader charges", "method": {"name": "r²SCAN+rVV10, with Bader's analysis of the density", "program": "our DFT code", "known_error": "In our tests on over 100 crystals, our DFT code's and VASP's mean charges of an element differed by 0.01 e in the median, and by about 0.3 e at most, in perchlorates, where our DFT code's match a calculation with all the electrons."}, "notes": ["A Bader charge is not an oxidation state: in a salt it's usually smaller, and in an alloy it also counts how the atoms share the space.", "Our own script averages the atoms' charges, and gives any maximum of the density on a bond between two like atoms of a non-metal or metalloid to those atoms.", "The remaining notes are on the crystal's structure and ground state.", "A real form can lie above another if it is made at high pressure or temperature. DFT can also misrank two forms, as r²SCAN puts rutile above anatase, and hcp Co above bcc.", "The gap of a halide in r²SCAN+rVV10 is typically 25 to 35% too narrow, by our tests."], "structure": {"cell": {"a": 3.733}, "sites": [["K", "1a", 0, 0, 0], ["Cl", "1b", 0.5, 0.5, 0.5]], "relaxed_in": "r²SCAN+rVV10", "starting_structure": "a calculated one from the Materials Project"}, "values": {"mean_charges_e": {"K": 0.85, "Cl": -0.85}, "mean_basin_volumes_Å3": {"K": 20.0, "Cl": 32.0}}, "ground_state": {"method": "r²SCAN+rVV10", "program": "our DFT code", "energy_above_hull_meV_per_atom": 30, "magnetic_order": "none"}, "notes_on_the_results": {"notes": ["The remaining notes are on the crystal's structure and ground state.", "The crystal lies 30 meV per atom above another structure of this formula, a measured one (COD 9003112) in space group Fm-3m."]}, "run_times": {"this_property": ["Our DFT code, r²SCAN+rVV10 single point with Bader charges (2 atoms, 686 k-points): 2 s on 4 vCPUs (AMD EPYC)."]}}